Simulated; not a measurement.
{"material": "amorphous SiO₂/largely crystalline HfO₂ with an oxide layer of 50% Ge and 50% Zr", "family": "dipole layers between amorphous silica and largely crystalline hafnia", "design": {"dopant": "Ge", "codopant": "Zr", "share": 50}, "added_cations_1e14_per_cm2": {"Ge": 3.63, "Zr": 3.63}, "method": "Learned potentials made this structure. NEP89 quenched the two films, and PET-MAD relaxed them, and then, with every mass set to 25 u, melted the middle of the stack at 5000 K, held it at 3200 K for 4.5 ps, cooled it to 1400 K in 9 ps and then to 100 K, and relaxed it. r²SCAN at 500 eV (PAW, Γ point, dipole correction) then relaxed it for up to 12 steps, towards 0.12 eV/Å. Atoms tagged 0 stayed where the potentials put them, and those tagged 2 moved as one body. The undoped stacks' and crystalline oxides' values were calculated beforehand in the DFT code, with the same PAW files. A threshold shift is the vacuum step of a blank, which is the same stack with a layer of HfO₂, less this stack's.", "check_against_measurements": "This method missed its check: for six elements, differences between mean shifts were 0.32 V off, where 0.25 was allowed and predicting no change gives 0.44. That supports a large change's direction, and not its size. The other quantities are unchecked. No measured shift was compared for Ge. No measured shift was compared for Zr.", "limits": "There is no silicon channel, gate metal or fixed charge, and the layer was put at the interface by hand. The potentials have no explicit long-range electrostatics. PET-MAD's energies favour large dipoles more than r²SCAN's do, so it probably exaggerates differences between layers. The slab's free faces can set its gap. The melt's height is fixed by an assumed volume for each oxide, which the added thickness mostly repeats.", "note": "This is one small glass. Its step scatters from glass to glass by 0.6 to 1.2 V, depending on the layer, so only the mean of many is a prediction. A state's shares are as the DFT code divides it among the atoms, and another division would give other shares.", "zero_of_the_shifts": "The blank only adds HfO₂ to HfO₂, which should shift nothing, yet its vacuum step lies 0.26 ± 0.05 V from that of the stack with no layer, for an unknown cause. So the zero of these shifts is unsure by about that much, and those from the blank were mostly more negative than the measured ones. This layer's mean shift is negative from the blank and positive from the stack with no layer, so the calculation doesn't show which way it moves a threshold.", "threshold_shift_of_all_cells_V": {"mean": -0.046, "standard_error": 0.062, "cells": 127, "mean_from_the_stack_with_no_layer": 0.218}, "r2SCAN": {"vacuum_step_hafnia_less_silica_eV": -1.225, "slab_gap_eV": 3.664, "highest_filled_state_shares": {"O": 0.94, "Si": 0.0, "Hf": 0.0, "Zr": 0.0, "Ge": 0.05}, "lowest_empty_state_shares": {"O": 0.44, "Si": 0.0, "Hf": 0.21, "Zr": 0.27, "Ge": 0.08}, "threshold_shift_V": -0.368, "largest_force_left_eV_per_angstrom": 0.068, "dopants": {"Ge": {"effective_coordination_number": 3.86, "oxygen_bond_angstrom": 1.748, "share_of_its_oxygens_on_Si": 0.14, "share_of_its_oxygens_on_Hf": 0.43}, "Zr": {"effective_coordination_number": 5.62, "oxygen_bond_angstrom": 2.106, "share_of_its_oxygens_on_Si": 0.11, "share_of_its_oxygens_on_Hf": 0.61}}, "Si_O_Si_bridges": 46, "oxygens_on_one_Si": 4, "O_O_bonds": 0}, "structure_from_the_learned_potentials": {"cell_angstrom": [10.5, 10.5, 29.0], "elements": "O O O Si O O Si O O Si Si Si O O Si Si O Si O Si O Si Si Si O O Si O Si O O O Si Si O O Si O O Si O O Si O O O O O O O O O O Si O Si Si O O Si O O O O O O O O Si O O O O O O O Hf Hf Hf Hf Hf Hf O Hf O Hf O O O O Hf O Hf O O O Hf O O Hf O O O O O O Hf Hf O O O O Hf Hf O O O O O O O O O O Hf O O O O O Hf Hf Hf Hf O Hf O Hf O O O O O Hf O O Zr O O O Zr O Zr O Zr O O Ge O Ge Ge O O O Ge O O O", "tags": "100100001000001110111101111100100010100001000010111100110001100001110101211222212111111212221122221122111111212121212111212221212211222212121221111111111111111111111111", "positions_angstrom": [[1.551, 9.925, 12.555], [1.394, 6.51, 7.351], [8.62, 4.161, 5.093], [0.188, 6.687, 11.06], [8.257, 10.079, 8.633], [5.277, 7.773, 5.565], [3.845, 8.242, 6.133], [9.301, 0.424, 6.532], [5.47, 8.144, 10.126], [4.896, 7.31, 8.844], [1.675, 0.043, 8.719], [8.517, 4.153, 8.221], [9.757, 8.275, 7.265], [2.667, 0.768, 7.682], [8.501, 10.194, 10.256], [7.185, 2.367, 10.888], [6.062, 1.75, 11.852], [6.628, 7.547, 6.419], [3.929, 6.227, 9.592], [2.755, 9.848, 11.485], [7.58, 9.15, 11.132], [4.768, 6.752, 13.41], [4.367, 3.67, 6.136], [6.527, 7.937, 11.342], [10.022, 9.906, 10.746], [1.672, 6.045, 11.06], [8.187, 5.2, 11.06], [10.485, 7.868, 12.154], [2.022, 5.938, 5.968], [6.277, 7.185, 7.986], [7.218, 6.462, 11.335], [3.202, 4.806, 6.002], [3.911, 0.792, 6.671], [8.727, 9.536, 7.182], [6.56, 2.661, 9.404], [3.847, 7.892, 7.737], [0.026, 9.482, 12.242], [3.892, 2.138, 5.713], [4.679, 3.568, 7.725], [0.535, 7.675, 8.071], [0.061, 2.708, 6.262], [7.698, 3.746, 11.59], [7.195, 4.681, 5.764], [7.486, 8.92, 6.351], [1.434, 8.998, 8.315], [0.747, 5.16, 5.251], [5.752, 7.909, 12.794], [3.81, 9.864, 5.89], [10.459, 7.173, 9.52], [8.289, 1.219, 10.736], [5.35, 5.465, 14.178], [8.612, 8.218, 15.416], [7.202, 4.192, 7.302], [10.064, 4.243, 5.913], [9.681, 5.523, 11.548], [3.141, 6.673, 10.955], [5.148, 2.332, 8.654], [7.341, 6.294, 5.702], [0.371, 0.977, 8.518], [4.464, 1.76, 11.6], [2.243, 0.134, 10.186], [2.702, 7.331, 5.379], [9.688, 4.899, 7.364], [8.979, 2.593, 8.338], [5.714, 4.137, 5.286], [3.02, 8.294, 11.124], [4.197, 2.112, 10.007], [8.248, 5.054, 9.475], [9.943, 1.676, 7.386], [3.998, 0.239, 11.98], [5.21, 1.019, 7.667], [3.936, 2.827, 12.702], [9.975, 0.877, 23.907], [3.613, 7.442, 14.389], [10.08, 1.856, 19.94], [1.226, 3.27, 21.891], [2.978, 4.687, 22.372], [1.225, 2.025, 23.479], [8.231, 7.269, 23.482], [1.35, 3.064, 19.721], [6.478, 4.688, 22.371], [9.863, 5.563, 18.284], [2.632, 4.667, 15.016], [8.129, 8.455, 19.809], [9.91, 9.67, 20.216], [2.912, 0.319, 18.664], [6.495, 4.392, 20.301], [8.237, 8.519, 21.899], [6.592, 7.098, 20.053], [1.227, 5.798, 22.092], [9.978, 9.934, 22.385], [1.229, 8.519, 21.898], [1.058, 8.104, 19.78], [4.308, 9.37, 18.13], [9.981, 8.566, 23.861], [2.977, 8.568, 23.855], [8.227, 2.022, 23.477], [2.975, 3.32, 23.847], [2.985, 6.787, 16.693], [5.11, 1.14, 16.265], [9.976, 3.318, 23.852], [4.726, 0.549, 22.088], [1.234, 9.562, 18.38], [4.884, 6.931, 18.246], [6.436, 9.592, 20.25], [1.963, 4.072, 18.002], [4.79, 8.349, 19.834], [6.418, 5.618, 18.73], [4.729, 5.802, 22.084], [8.726, 2.2, 14.671], [6.474, 3.319, 23.843], [6.098, 7.529, 15.87], [2.975, 9.936, 22.381], [4.386, 8.252, 16.404], [2.982, 6.125, 23.9], [2.913, 4.466, 20.269], [8.229, 0.546, 22.092], [1.11, 6.507, 18.405], [2.963, 7.221, 19.956], [1.318, 1.624, 17.918], [2.976, 0.879, 23.903], [8.509, 9.501, 18.067], [1.224, 0.547, 22.094], [4.724, 3.275, 21.888], [6.476, 9.936, 22.38], [2.961, 1.862, 20.026], [6.478, 6.125, 23.899], [4.534, 1.515, 18.11], [8.232, 3.27, 21.89], [8.229, 5.798, 22.088], [8.216, 2.876, 19.698], [4.822, 2.884, 19.762], [4.725, 2.025, 23.473], [4.73, 7.272, 23.478], [9.977, 6.124, 23.904], [9.978, 4.685, 22.376], [6.804, 0.048, 16.09], [1.228, 7.27, 23.483], [4.796, 4.388, 18.353], [6.48, 8.567, 23.852], [3.076, 9.716, 20.309], [4.728, 8.524, 21.896], [6.474, 0.879, 23.901], [3.086, 5.74, 18.568], [9.772, 0.079, 16.13], [10.171, 4.098, 16.708], [1.605, 3.14, 16.19], [9.657, 10.276, 13.369], [9.694, 7.123, 19.774], [7.884, 5.212, 15.472], [10.067, 0.473, 18.447], [4.048, 10.081, 15.694], [8.217, 3.328, 16.203], [6.06, 2.848, 15.498], [4.464, 3.682, 14.415], [0.92, 1.87, 14.817], [3.974, 6.065, 12.179], [7.691, 6.838, 15.955], [3.498, 2.398, 15.729], [9.962, 0.992, 14.591], [2.186, 6.426, 15.129], [8.616, 1.902, 17.818], [10.078, 4.406, 19.916], [6.538, 1.914, 19.84], [8.248, 9.673, 16.321], [8.061, 6.744, 17.746], [0.593, 6.783, 14.955], [7.941, 4.299, 18.198]]}, "structure_after_r2SCAN": {"cell_angstrom": [10.5, 10.5, 29.0], "elements": "O O O Si O O Si O O Si Si Si O O Si Si O Si O Si O Si Si Si O O Si O Si O O O Si Si O O Si O O Si O O Si O O O O O O O O O O Si O Si Si O O Si O O O O O O O O Si O O O O O O O Hf Hf Hf Hf Hf Hf O Hf O Hf O O O O Hf O Hf O O O Hf O O Hf O O O O O O Hf Hf O O O O Hf Hf O O O O O O O O O O Hf O O O O O Hf Hf Hf Hf O Hf O Hf O O O O O Hf O O Zr O O O Zr O Zr O Zr O O Ge O Ge Ge O O O Ge O O O", "tags": "100100001000001110111101111100100010100001000010111100110001100001110101211222212111111212221122221122111111212121212111212221212211222212121221111111111111111111111111", "positions_angstrom": [[1.572, 9.827, 12.523], [1.394, 6.51, 7.351], [8.62, 4.161, 5.093], [0.214, 6.599, 11.026], [8.257, 10.079, 8.633], [5.277, 7.773, 5.565], [3.845, 8.242, 6.133], [9.301, 0.424, 6.532], [5.482, 8.115, 10.136], [4.896, 7.31, 8.844], [1.675, 0.043, 8.719], [8.517, 4.153, 8.221], [9.757, 8.275, 7.265], [2.667, 0.768, 7.682], [8.527, 10.172, 10.248], [7.206, 2.321, 10.865], [6.095, 1.635, 11.794], [6.628, 7.547, 6.419], [3.947, 6.185, 9.538], [2.773, 9.779, 11.451], [7.601, 9.133, 11.119], [4.832, 6.659, 13.338], [4.367, 3.67, 6.136], [6.562, 7.912, 11.336], [10.052, 9.844, 10.701], [1.7, 5.963, 11.029], [8.189, 5.156, 11.058], [10.493, 7.779, 12.108], [2.022, 5.938, 5.968], [6.277, 7.185, 7.986], [7.257, 6.439, 11.346], [3.202, 4.806, 6.002], [3.911, 0.792, 6.671], [8.727, 9.536, 7.182], [6.569, 2.639, 9.393], [3.847, 7.892, 7.737], [0.051, 9.383, 12.188], [3.892, 2.138, 5.713], [4.679, 3.568, 7.725], [0.535, 7.675, 8.071], [0.061, 2.708, 6.262], [7.679, 3.709, 11.583], [7.195, 4.681, 5.764], [7.486, 8.92, 6.351], [1.434, 8.998, 8.315], [0.747, 5.16, 5.251], [5.786, 7.868, 12.782], [3.81, 9.864, 5.89], [10.476, 7.12, 9.501], [8.346, 1.205, 10.718], [5.436, 5.364, 14.072], [8.706, 8.063, 15.287], [7.202, 4.192, 7.302], [10.064, 4.243, 5.913], [9.705, 5.432, 11.504], [3.16, 6.609, 10.905], [5.148, 2.332, 8.654], [7.341, 6.294, 5.702], [0.371, 0.977, 8.518], [4.493, 1.678, 11.562], [2.25, 0.107, 10.182], [2.702, 7.331, 5.379], [9.688, 4.899, 7.364], [8.979, 2.593, 8.338], [5.714, 4.137, 5.286], [3.017, 8.228, 11.058], [4.203, 2.078, 9.991], [8.216, 5.042, 9.471], [9.943, 1.676, 7.386], [4.031, 0.154, 11.934], [5.21, 1.019, 7.667], [3.992, 2.746, 12.667], [10.061, 0.703, 23.778], [3.669, 7.307, 14.318], [10.174, 1.674, 19.82], [1.312, 3.096, 21.762], [3.064, 4.513, 22.244], [1.312, 1.851, 23.35], [8.318, 7.095, 23.353], [1.434, 2.889, 19.608], [6.564, 4.514, 22.243], [9.957, 5.396, 18.188], [2.73, 4.534, 14.98], [8.222, 8.285, 19.68], [9.999, 9.499, 20.082], [3.007, 0.154, 18.54], [6.562, 4.237, 20.166], [8.323, 8.345, 21.771], [6.686, 6.928, 19.904], [1.313, 5.624, 21.963], [10.064, 9.76, 22.256], [1.315, 8.345, 21.77], [1.145, 7.945, 19.658], [4.407, 9.213, 18.018], [10.068, 8.392, 23.733], [3.063, 8.394, 23.726], [8.313, 1.848, 23.348], [3.061, 3.146, 23.719], [3.013, 6.682, 16.608], [5.208, 0.981, 16.148], [10.062, 3.144, 23.724], [4.812, 0.375, 21.96], [1.331, 9.396, 18.254], [4.954, 6.762, 18.124], [6.528, 9.42, 20.12], [2.01, 3.929, 17.908], [4.888, 8.184, 19.708], [6.5, 5.45, 18.591], [4.815, 5.628, 21.955], [8.842, 2.065, 14.574], [6.561, 3.145, 23.714], [6.194, 7.389, 15.791], [3.061, 9.762, 22.252], [4.463, 8.098, 16.298], [3.068, 5.951, 23.772], [3.006, 4.296, 20.145], [8.315, 0.372, 21.964], [1.189, 6.353, 18.311], [3.052, 7.058, 19.843], [1.41, 1.465, 17.8], [3.063, 0.705, 23.775], [8.591, 9.341, 17.939], [1.311, 0.373, 21.965], [4.81, 3.102, 21.76], [6.563, 9.763, 22.252], [3.05, 1.696, 19.897], [6.565, 5.952, 23.771], [4.648, 1.346, 17.998], [8.319, 3.096, 21.762], [8.316, 5.625, 21.96], [8.311, 2.703, 19.577], [4.909, 2.724, 19.633], [4.812, 1.851, 23.344], [4.816, 7.098, 23.35], [10.064, 5.95, 23.776], [10.065, 4.511, 22.248], [6.92, -0.081, 15.949], [1.315, 7.096, 23.354], [4.874, 4.222, 18.215], [6.566, 8.394, 23.724], [3.16, 9.552, 20.179], [4.814, 8.35, 21.768], [6.561, 0.705, 23.772], [3.163, 5.587, 18.459], [9.88, -0.088, 16.034], [10.26, 3.949, 16.593], [1.7, 2.98, 16.099], [9.668, 10.148, 13.314], [9.777, 6.953, 19.664], [7.944, 5.057, 15.361], [10.162, 0.301, 18.318], [4.147, 9.926, 15.581], [8.317, 3.184, 16.096], [6.158, 2.714, 15.415], [4.571, 3.573, 14.376], [1.039, 1.694, 14.73], [4.046, 6.004, 12.09], [7.786, 6.688, 15.839], [3.598, 2.254, 15.649], [10.066, 0.852, 14.514], [2.237, 6.283, 15.042], [8.712, 1.749, 17.7], [10.158, 4.232, 19.817], [6.63, 1.759, 19.731], [8.342, 9.516, 16.192], [8.168, 6.585, 17.622], [0.656, 6.625, 14.77], [8.037, 4.14, 18.093]]}, "run_times": ["melt and quench of 2 cells with the learned potential PET-MAD, 64 runs (168 atoms): 2,109 to 6,136 s each on 4 vCPUs (AMD EPYC, Intel Xeon).", "r²SCAN relaxation, 128 runs (168 atoms): 109 to 1,569 s each on 16 vCPUs (AMD EPYC, Intel Xeon).", "HSE06 single point, 4 runs (168 atoms): 424 to 1,477 s each on 16 vCPUs (AMD EPYC, Intel Xeon)."]}